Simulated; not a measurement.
{"material": "amorphous Nb₇₀Si₃₀", "nominal_atomic_percent": {"Nb": 70, "Si": 30}, "how_its_cells_were_made": "The learned potential PET-MAD-S 1.6 cooled 6 melts of about 100 atoms (starting temperature 2500 to 2700 K) at 28 to 30 K/ps, with its pressure corrected to DFT's, to 45% of their starting temperature, and then to 300 K in a few ps. VASP, in r²SCAN at one k-point, without spin, then relaxed each glass's atoms and volume at 0 K. So fast a quench leaves more disorder than a real glass has, and the composition may really crystallise or unmix.", "cell": "Number 1 of 6. One cell's values scatter about the glass's.", "atoms_in_the_cell": {"Nb": 70, "Si": 30}, "structure": {"method": "A learned potential's quench, relaxed in r²SCAN by VASP.", "cubic_cell_side_angstrom": 11.91, "positions_angstrom": {"Nb": [[10.7, 11.08, 9.44], [7.59, 5.54, 8.86], [7.89, 1.89, 6.15], [5.1, 3.52, 5.32], [8.67, 7.24, 3.37], [0.18, 4.96, 9.46], [3.0, 6.61, 1.53], [4.6, 10.73, 4.65], [8.88, 7.77, 0.72], [8.83, 4.17, 4.1], [10.63, 9.07, 7.41], [8.48, 8.42, 9.5], [7.81, 11.44, 8.94], [6.57, 8.75, 4.38], [1.97, 11.38, 2.55], [9.34, 1.18, 10.85], [2.03, 8.76, 3.74], [11.73, 4.67, 4.6], [2.14, 0.16, 10.09], [2.47, 6.06, 4.95], [2.66, 3.56, 9.53], [11.4, 10.71, 4.57], [3.46, 10.73, 7.61], [0.47, 0.07, 7.09], [0.42, 6.87, 0.19], [3.16, 6.26, 10.18], [1.42, 3.49, 6.81], [8.94, 1.23, 3.74], [4.23, 8.15, 6.17], [6.7, 9.87, 7.01], [11.07, 0.42, 1.75], [3.1, 9.26, 10.72], [10.78, 2.1, 5.73], [0.51, 7.67, 9.29], [9.85, 4.12, 7.37], [9.07, 10.44, 11.84], [6.43, 3.32, 2.62], [0.84, 1.41, 4.05], [9.8, 5.92, 11.01], [6.04, 6.72, 1.92], [7.04, 3.46, 11.39], [3.82, 1.93, 2.83], [4.48, 9.33, 1.84], [5.56, 0.55, 7.08], [9.08, 3.01, 1.18], [1.56, 4.17, 2.23], [11.36, 9.0, 1.97], [5.42, 8.24, 9.08], [9.37, 11.43, 6.46], [6.74, 0.43, 11.29], [2.17, 1.93, 0.4], [6.38, 9.43, 11.41], [11.25, 7.77, 4.56], [1.35, 8.64, 6.5], [0.58, 10.47, 11.69], [3.28, 1.19, 5.57], [6.17, 11.61, 2.3], [11.49, 3.47, 0.09], [9.11, 10.35, 3.04], [8.9, 6.66, 6.11], [6.75, 6.3, 11.13], [4.3, 4.33, 0.44], [4.68, 5.55, 7.56], [10.55, 5.53, 2.1], [4.59, 1.72, 10.02], [0.01, 2.24, 8.98], [3.97, 11.53, 0.3], [11.75, 6.19, 6.74], [6.05, 5.94, 4.73], [7.19, 2.72, 8.64]], "Si": [[8.07, 5.29, 1.42], [7.25, 11.3, 4.86], [10.7, 8.66, 11.01], [5.08, 10.95, 9.65], [0.81, 6.59, 2.87], [5.16, 1.92, 0.69], [7.15, 9.17, 1.9], [2.97, 8.17, 8.4], [9.05, 9.12, 5.32], [6.56, 7.26, 6.98], [7.36, 4.44, 6.46], [4.2, 4.78, 3.07], [4.41, 2.9, 7.66], [1.15, 10.06, 8.79], [10.99, 2.95, 2.82], [5.82, 1.26, 4.42], [2.0, 10.9, 5.21], [9.62, 1.45, 8.17], [4.68, 7.56, 11.76], [9.56, 3.55, 9.98], [2.54, 1.42, 8.0], [2.0, 9.04, 1.19], [1.81, 4.71, 11.68], [4.3, 7.55, 3.69], [2.13, 5.96, 7.75], [10.02, 6.61, 8.49], [2.48, 3.45, 4.51], [11.86, 0.98, 11.24], [5.21, 4.4, 9.85], [8.46, 0.53, 1.37]]}}, "density": {"method": "The volume that VASP's r²SCAN gave after the learned potential's quench.", "known_error": "Against 31 measured amorphous metals it was 3% high on average, and its root-mean-square error in a change was 9%.", "g_per_cm3": 7.22}, "resistivity": {"method": "Calculated by the Kubo–Greenwood formula, in r²SCAN without spin, by our plane-wave PAW DFT code, at 500 eV on a shifted 3×3×3 mesh. The formula's delta function is broadened to a half-width of 0.1 eV at 1/e of its height. The conductivity is averaged over the axes. The structure is VASP's relaxed one, with no thermal motion, so the temperature enters only by the Fermi function. Spin–orbit coupling, localisation beyond the cell, and a real sample's impurities, voids and surfaces are left out.", "known_error": "It narrowly missed our bar on 93 measured amorphous metals with under 40% of Mn, Fe and Co. It was about 10% low on average, and the root-mean-square error of the logarithm was 26% (32% among films), against 53% for one constant. By a split made afterwards, the 71 that are based on transition metals give 21% against 28%, with 83% of clearly different pairs in the right order, where our bar is 85%. All ten that measure over 300 µΩ cm came out at 0.4 to 0.7 of that. Only one of the 93 held nitrogen, and none was a boride or phosphide of an early transition metal.", "cautions": ["Some of these results are doubtful; see the notes after them."], "at_300_k_microohm_cm": 162.0, "at_other_broadenings_microohm_cm": {"0.05 eV": 170.0, "0.2 eV": 166.0, "0.4 eV": 164.0}, "notes_on_the_results": {"cautions": ["In this cell, the program found no broadening at which the conductivity is level at 300 K.", "Among the checked alloys that were calculated at 100 to 200 µΩ cm, one constant did as well as this method (22%), so a small difference from another such alloy may not be real."]}}, "density_of_states": {"method": "Our sums over the same levels, in r²SCAN without spin, by our plane-wave PAW DFT code, each broadened by exp(−x²/s²) with s = 0.15 eV, and counting both spins.", "known_error": "It wasn't checked against measurements. A measured Sommerfeld coefficient is larger than the bare one, by the electrons' coupling to vibrations and spins.", "at_the_fermi_level_per_ev_and_atom": 0.61}, "run_times": ["r²SCAN ground state and Kubo–Greenwood sums in our DFT code (100 atoms): 177 s on 16 vCPUs (AMD EPYC)."]}